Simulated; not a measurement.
{"formula": "FeS2", "space_group": "Pa-3", "property": "relaxed structure and ground state", "method": {"name": "revPBE", "program": "dft", "in_general": "The crystal is relaxed with density functional theory in a plane-wave PAW code, using revPBE, a GGA functional, with spin. DFT starts from a learned potential's guess (PET-MAD or PET-OMat) where that lies near the starting structure, and from the starting structure too where the guess goes far. A few collinear magnetic orders are tried wherever a moment survives, and the relaxation keeps the starting symmetry unless such an order lowers it. All this is at 0 K, for perfectly ordered crystals, without zero-point energy, spin–orbit coupling, a Hubbard U or long-range dispersion forces."}, "structure": {"cell": {"a": 5.434}, "sites": [["Fe", "4a", 0, 0, 0], ["S", "8c", 0.383, 0.383, 0.383]], "relaxed_in": "revPBE", "starting_structure": "a measured one from the Crystallography Open Database", "before_relaxation": {"space_group": "Pa-3", "cell": {"a": 5.418}, "sites": [["Fe", "4a", 0, 0, 0], ["S", "8c", 0.3848, 0.3848, 0.3848]]}}, "values": {"volume_Å3_per_atom": 13.37, "density_g_per_cm3": 4.97, "formation_energy_eV_per_atom": -0.383, "band_gap_eV": 0.43, "least_direct_gap_eV": 0.49, "magnetic_order": "none"}, "measured": ["Measured at 295 K: a = 5.418 Å (Zuñiga-Puelles et al., Dalton Transactions, 2019; COD 7700358). The relaxed volume is 0.9% larger. In the measured cell, the relaxed fractional coordinates put every atom within 0.02 Å of its measured place."], "notes_on_the_results": {"notes": ["Relaxed FeS₂: space group Pa-3, 12 atoms in the primitive cell, 13.37 Å³ per atom, 4.97 g/cm³", "Neighbours: Fe has 6 S at 2.27 Å [FeS₆ octahedron, angles 85 to 95°]. S has 1 S at 2.20 Å and 3 Fe at 2.27 Å. The shortest Fe–Fe distance is 3.84 Å.", "Formation energy: −0.383 eV per atom, from ferromagnetic bcc Fe (space group Im-3m) and orthorhombic S₈ (space group Fddd).", "Magnetism: no moments. No lower state came from starting with parallel or opposed spins.", "Band gap (revPBE): 0.43 eV, indirect, from a point near k = (0.45, 0, 0) to Γ. The least direct gap is 0.49 eV, at Γ. Here k is in the reciprocal axes of the conventional cell."]}, "run_times": {"this_calculation": ["revPBE single point, 7 runs (12 atoms): from 2 s (5×5×5 k-mesh, light settings) to 2.8 min (256 k-points, spin-polarised, light settings) on 4 vCPUs (Intel Xeon), summing to 4.6 min.", "revPBE single point, 4 runs (spin-polarised, light settings): from 15 s (24 atoms, 5×5×5 k-mesh) to 81 s (24 atoms, 128 k-points) on 16 vCPUs (Intel Xeon), summing to 2.8 min.", "revPBE relaxation (12 atoms, 128 k-points, 5 steps): 30 s on 4 vCPUs (Intel Xeon).", "revPBE single point with band energies, 3 runs (12 atoms, 128 k-points): from 5 s (bands at 7 k-points) to 11 s (bands at 59 k-points) on 4 vCPUs (Intel Xeon), summing to 24 s.", "Together these used 67 vCPU-minutes."]}}